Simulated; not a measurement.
{"fragment": "CH3CHC", "formula": "C3H4", "face": "C54-TiSi₂(111)", "about": "Part of a network of reactions for the thermal atomic layer deposition of TiSi2 on itself. The slab was cut from the crystal at rev-vdW-DF2's lattice (a = 4.805, b = 8.267, c = 8.541 Å), and is 6.9 Å thick, with its lowest 42% of atoms held and Si outermost. In rev-vdW-DF2 it had the lowest surface energy of 26 endings of 9 low-index faces that aren't polar, each in its smallest cell, at chemical potentials midway between those of the film's equilibria with its two neighbouring solids. In rev-vdW-DF2's tests of this slab with Cl, CO and an adatom, a finer k-mesh than the energies' moved an energy of adsorption by up to 0.01 eV (1.1%), a wider cell (where the site was the same) by 0.006 eV (0.5%), and more held layers by 0.04 eV (3.5%), where the percentages are of those energies' mean size. The film is taken to be this form of the crystal, though it may grow in another, or be amorphous.", "method": "Plane-wave PAW DFT. rev-vdW-DF2 made the structures and vibrations, from starts that learned potentials proposed, and r²SCAN+rVV10, optB88-vdW and RPBE are single points on those structures. optB88-vdW is close kin to rev-vdW-DF2, so their agreement shows little, and RPBE has no dispersion, so it binds large fragments too weakly. A star marks what is adsorbed. Each fragment is alone in its cell on a clean face, where a film that grows is crowded and rough. Energies are electronic, with no zero-point energy unless they say so. The slab is Ti24Si48, with its lowest 30 atoms held, in a cell of 1.36 nm² by 22.5 Å, with a dipole correction. Its k-mesh is 2×2 shifted for structures and 3×3 for energies, which are extrapolated from a Gaussian smearing of 0.2 eV. Each energy had a search for lower electronic states. rev-vdW-DF2's also tested for a magnet, and the other methods have spin only where it found one. Free molecules and solids were relaxed in rev-vdW-DF2 too, in cells and meshes of their own, and each method has one cutoff for them and the slab. Atoms count as bonded within 1.22 times the sum of their covalent radii plus 0.1 Å, and hollows of different stacking aren't told apart. Wavenumbers are with the slab held still, so by the reduced mass the stretch of a bond to one of its atoms is too low, by up to about half where that atom is much the lighter.", "search": "The learned potential PET-MAD relaxed 112 starts, which were made by docking it at random sites. It then tried 64 changes to the lowest. Another learned potential relaxed 144 more starts. DFT relaxed 4 of the proposed structures.", "known_errors": ["Against 9 binding energies of H, O and small molecules on Ru, Rh and Ir, derived from measurements, the mean absolute error was 0.33 eV (29% of the mean size) in rev-vdW-DF2, 0.49 (43%) in r²SCAN+rVV10, 0.33 (29%) in optB88-vdW and 0.29 (25%) in RPBE. In rev-vdW-DF2, all of them were too strong. RPBE's error is mostly that of NH₃ and two alkanes, which it binds too weakly or not at all. In rev-vdW-DF2, 7 differences between them of over 0.2 eV (0.61 on average) were 25% off, and 100% had the right sign. So rev-vdW-DF2 missed our pass mark (0.2 eV and 25%, with differences under 50% off and 85% right in sign). Trends between faces are barely tested. No measured case had a halogen, a precursor or a large ligand, or was on Mo or a compound.", "A random 75 early fragments were searched again, about three times as hard and from another seed. In rev-vdW-DF2 that found a state over 0.1 eV lower (3% of a mean formation energy) in 6 of them, by at most 0.8 eV. The larger ones among them had had about 50 to 65 starts on PET-MAD, where later ones have 112."], "formation_energy_eV": {"reaction": "3 CH4(g) → CH3CHC* + 4 H2(g)", "rev-vdW-DF2": 2.77, "r²SCAN+rVV10": 3.16, "optB88-vdW": 2.74, "RPBE": 3.73, "range": "0.99 eV, 32% of their mean size (0.42 eV without RPBE)", "signs": "agree"}, "in_rev-vdW-DF2": {"bonded": "C to 2 Si and 1 Ti; C to 1 Ti", "bonds_to_the_slab_Å": {"C1–Si(s)": [1.85, 1.89], "C1–Ti(s)": [2.26], "C2–Ti(s)": [2.63]}, "own_bonds_Å": {"C1–C2": 1.38, "C2–H3": 1.1, "C2–C4": 1.5, "C4–H5": 1.1, "C4–H6": 1.1, "C4–H7": 1.1}, "bader_charge_e": -1.56, "bader_charges_e": {"C1": -1.57, "C2": -0.08, "H3": 0.03, "C4": 0.03, "H5": 0.01, "H6": 0.02, "H7": 0.0}, "work_function_eV": {"clean": 4.68, "with_it": 4.37}, "d_band_centre_of_the_bonded_atoms_when_clean_eV": 1.13, "largest_move_of_a_slab_atom_Å": 0.39, "wavenumbers_cm-1": "94 100 200 265 274 432 477 646 814 911 1001 1076 1258 1352 1405 1421 1463 2911 2977 2993 3015", "poses_and_their_eV_above_it_on_the_structures_mesh": [["C to 2 Si and 1 Ti; C to 1 Ti", 0.0], ["C to 2 Si and 1 Ti; C to 1 Ti", 0.08], ["C to 2 Si and 2 Ti; C to 1 Si", 0.17], ["C to 2 Si and 2 Ti; C to 1 Si", 0.24]], "structure_Å": "C1 0.00 0.00 0.74; C2 -0.35 -1.02 1.61; H3 -1.41 -1.15 1.84; C4 0.60 -1.67 2.58; H5 0.37 -2.73 2.74; H6 0.50 -1.17 3.57; H7 1.64 -1.58 2.26; Ti(s) 0.05 -1.51 -0.94; Si(s) -1.07 0.81 -0.58; Si(s) 1.64 0.59 0.12"}, "run_times": ["a search for a fragment's poses with the learned potential PET-MAD (79 atoms): 447 s on 16 vCPUs (AMD EPYC).", "relaxations with a learned potential, and not DFT (79 atoms): 23 s on one shared H100.", "rev-vdW-DF2 relaxation of a slab, 5 runs (72 to 79 atoms): 25 to 108 s each on 16 vCPUs (AMD EPYC).", "rev-vdW-DF2 single point on a slab, with a search for lower electronic states, 3 runs (72 to 79 atoms): 15 to 188 s each on 16 vCPUs (AMD EPYC).", "r²SCAN+rVV10 single point on a slab, with a search for lower electronic states, 2 runs (72 to 79 atoms): 68 to 155 s each on 16 vCPUs (AMD EPYC).", "optB88-vdW single point on a slab, with a search for lower electronic states, 2 runs (72 to 79 atoms): 23 to 59 s each on 16 vCPUs (AMD EPYC).", "RPBE single point on a slab, with a search for lower electronic states, 2 runs (72 to 79 atoms): 31 to 35 s each on 16 vCPUs (AMD EPYC).", "rev-vdW-DF2 force constants of an adsorbate by finite differences in the DFT code, 2 runs (79 atoms): 240 to 398 s each on 16 vCPUs (AMD EPYC)."]}